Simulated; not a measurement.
{"material": "Sc₃In on ZnO(0001)", "family": "contacts to zinc oxide and gallium oxide", "design": {"semiconductor": "ZnO", "face": "(0001)", "contact": "Sc3In"}, "name": "Sc₃In on ZnO(0001)", "semiconductor": "ZnO", "semiconductor_face": "(0001)", "contact": "Sc3In", "contact_structure": "relaxed from COD 2310365", "contact_space_group": "P6_3/mmc", "spin": "none, so any magnetic order is left out", "terminating_element": null, "segregated_element": null, "method": "Periodic cells of alternating semiconductor and contact, each with two interfaces and its own orientation of the contact, which takes the strain. The learned potential PET-MAD chose each cell's endings and arrangement. Our DFT code then relaxed all but the semiconductor's middle in r²SCAN (PAW, 480 eV). A barrier joins r²SCAN's Fermi level to the bulk's HSE06 band edges through the electrostatic potential in that middle, with spin–orbit coupling in the valence edge. It is the named face's, and the interface energy is the mean of that face's and the opposite one's. The interface energy is against the bulk semiconductor and the strained contact, whose strain energy is the learned potential's, at the chemical potentials given, which are in the middle of any range that is left free, and against the pure element for any added atoms. That with no reservoir has each cell at the potentials that favour it least, of those that the two crystals allow. A relaxation has settled once its forces are under 0.12 eV/Å and the next step promises under 0.03 eV, or once they are under 0.35 eV/Å and two steps have gained under 0.03 eV.", "check_against_measurements": {"summary": "This method failed its comparison with measurements on such contacts. Against published electron barriers of 28 contacts on ZnO and β-Ga₂O₃, it was 0.57 eV off (root mean square), and 0.28 eV too low on average. The difference between two contacts was 0.75 eV off, which is worse than the 0.25 eV of predicting none, as it makes barriers vary with the metal far more than measured ones do. Compounds and interface energies are unchecked. That comparison came before the search was made to favour stoichiometric faces, and a rerun of most of its cases was still worse than predicting none. The calculated gaps of ZnO and β-Ga₂O₃ are only 2.50 and 4.19 eV, against a measured 3.35 (as quoted in Allen's thesis, University of Canterbury, 2008) and 4.88 (as quoted by Mock et al., Physical Review B 96, 245205, 2017), so hole barriers are probably too low. So these values are this method's, and aren't known to be a real contact's.", "properties": {}}, "notes": ["on this polar face the barrier is rough, as the potential's slope in the semiconductor's middle is followed in a straight line to the face", "every interface is clean and at 0 K; the search lets the outer 3 to 4 Å of each crystal mix, which for a reactive metal can take up most or all of the contact, as that may be only 11 Å thick", "the search is short and can miss the lowest arrangement, and the barriers have no image lowering or band bending", "the k-mesh is shifted to leave out the zone's centre, so states at a band's very edge aren't sampled; a negative barrier means that the Fermi level lies in the band, and its size is rough", "VASP supplied the band edges' small steps from the k-mesh to the true extrema, and the spin–orbit shift", "in choosing the cells, any more or less O than a stoichiometric face has was priced at whichever end of the semiconductor's range of chemical potentials favours it least", "the search could add or remove outer atoms, so the element that meets the contact needn't be the one that usually ends this face"], "caution": "Some of these results are doubtful; see the notes after them.", "electron_barrier_eV": -1.03, "hole_barrier_eV": 3.53, "hse06_band_gap_eV": 2.5, "interface_energy_J_per_m2": -7.57, "interface_energy_with_no_reservoir_J_per_m2": -5.25, "values_are": "means over the cells", "cells_without_a_result": 0, "barrier_standard_error_eV": 0.27, "barrier_standard_error_is": "from the 0.27 eV by which such a contact's cells usually scatter", "chemical_potentials_against_the_elements_eV": {"Zn": -1.64, "O": -1.64, "Sc": -0.24, "In": -0.73}, "cells": [{"contact_face": "(0001)", "contact_strains_percent": [0.7, 0.7], "area_angstrom2": 36.3, "formula": "In6O42Sc21Zn36", "electron_barrier_eV": -1.03, "hole_barrier_eV": 3.53, "interface_energy_J_per_m2": -7.57, "rough_electron_barrier_at_the_opposite_face_eV": 0.33, "depth_of_the_deepest_atom_whose_bonding_differs_from_the_bulks_angstrom": 5.5, "k_mesh": [6, 6, 1], "largest_force_eV_per_angstrom": 0.208, "relaxation_settled": false, "thickest_mixed_layer_angstrom": 5.3, "contact_atoms": 27, "contact_atoms_over_3.6_angstrom_from_the_semiconductors": 8, "structure_from_the_learned_potential": {"lattice_angstrom": [[6.478, 0.0, 0.0], [-3.239, 5.61, 0.0], [-0.432, -1.913, 42.499]], "species": ["O", "In", "Sc", "Sc", "Sc", "O", "O", "O", "O", "Sc", "Sc", "Sc", "In", "Zn", "Zn", "Zn", "Zn", "O", "O", "O", "O", "Zn", "Zn", "Zn", "Zn", "O", "O", "O", "O", "Zn", "Zn", "Zn", "Zn", "O", "O", "O", "O", "Zn", "Zn", "Zn", "Zn", "O", "O", "O", "O", "Zn", "Zn", "Zn", "Zn", "O", "O", "O", "O", "Zn", "Zn", "Zn", "Zn", "O", "O", "O", "O", "Zn", "Zn", "Zn", "Zn", "Zn", "Zn", "Zn", "O", "O", "Zn", "O", "O", "Zn", "Zn", "O", "Zn", "Zn", "O", "O", "Sc", "O", "Sc", "O", "Sc", "O", "O", "Sc", "O", "Sc", "Sc", "O", "In", "In", "Sc", "Sc", "Sc", "In", "Sc", "Sc", "Sc", "In", "Sc", "Sc", "Sc"], "cartesian_positions_angstrom": [[0.927, 0.213, -16.974], [4.166, 2.077, -15.85], [2.707, 4.614, -15.402], [-0.565, 5.119, -15.284], [0.623, 1.956, -15.264], [0.949, 3.884, -14.741], [0.923, 0.077, -14.444], [3.195, 0.043, -13.184], [-0.013, 1.967, -13.185], [4.675, 1.272, -12.51], [0.36, 3.802, -12.476], [1.411, 0.668, -12.437], [3.23, 3.722, -11.864], [-1.298, 4.688, -10.098], [1.454, 4.982, -10.104], [3.109, 1.591, -10.094], [-0.02, 1.85, -10.078], [-1.591, 4.645, -8.15], [1.634, 4.716, -8.158], [3.205, 1.856, -8.148], [0.001, 1.871, -8.118], [1.615, 2.845, -7.524], [-3.201, 5.596, -7.514], [4.83, 2.779, -7.514], [0.002, 5.605, -7.46], [0.009, -0.001, -5.552], [4.852, 2.799, -5.551], [0.0, 5.61, -5.517], [1.617, 2.816, -5.558], [1.63, 4.678, -4.895], [3.228, 1.878, -4.896], [-1.622, 4.663, -4.894], [0.001, 1.871, -4.906], [1.619, 4.675, -2.929], [3.239, 1.87, -2.929], [-1.619, 4.675, -2.929], [0.0, 1.87, -2.929], [0.0, 0.0, -2.296], [4.858, 2.805, -2.296], [0.0, 5.61, -2.296], [1.619, 2.805, -2.296], [0.0, 0.0, -0.316], [4.858, 2.805, -0.316], [0.0, 5.61, -0.316], [1.619, 2.805, -0.316], [1.619, 4.675, 0.316], [3.239, 1.87, 0.316], [-1.619, 4.675, 0.316], [0.0, 1.87, 0.316], [1.619, 4.675, 2.296], [3.239, 1.87, 2.296], [-1.619, 4.675, 2.296], [0.0, 1.87, 2.296], [0.0, 0.0, 2.929], [4.858, 2.805, 2.929], [0.0, 5.61, 2.929], [1.619, 2.805, 2.929], [-0.018, 0.019, 4.934], [4.856, 2.795, 4.925], [0.006, 5.617, 4.963], [1.627, 2.817, 4.919], [1.618, 4.671, 5.566], [3.231, 1.877, 5.563], [-1.63, 4.677, 5.282], [0.012, 1.891, 5.746], [1.448, 2.69, 7.778], [0.087, 0.185, 7.89], [-1.36, 2.74, 7.844], [3.291, 1.905, 7.614], [1.686, 4.677, 7.613], [0.122, 5.662, 8.292], [-1.614, 4.641, 8.445], [0.07, 1.869, 8.993], [3.177, 2.09, 10.719], [1.86, 4.526, 10.768], [3.518, 0.128, 10.369], [0.441, 2.091, 10.834], [-1.463, 4.723, 10.498], [4.981, 2.867, 11.332], [0.243, 0.065, 11.427], [5.044, 2.842, 13.308], [-0.872, 4.831, 13.468], [0.58, 0.284, 13.424], [0.735, 2.431, 13.574], [1.026, 4.523, 13.927], [5.023, 0.846, 14.086], [3.224, 3.743, 14.192], [2.166, 2.159, 15.324], [0.907, 0.592, 15.535], [5.547, 1.216, 16.289], [4.183, 4.309, 16.234], [3.804, 2.27, 16.528], [0.666, 4.162, 16.874], [0.469, 2.095, 19.155], [2.208, 5.078, 19.223], [3.631, 2.28, 18.655], [-1.092, 4.977, 19.236], [3.738, 0.184, 21.79], [2.13, 2.954, 21.632], [0.483, 0.208, 21.829], [-1.151, 2.997, 21.665], [0.5, 2.067, 24.241], [2.104, 4.727, 24.351], [3.84, 2.087, 24.312], [-1.214, 4.905, 24.384]]}, "structure_relaxed_in_r2scan": {"lattice_angstrom": [[6.478, 0.0, 0.0], [-3.239, 5.61, 0.0], [-1.003, -1.839, 42.38]], "species": ["O", "In", "Sc", "Sc", "Sc", "O", "O", "O", "O", "Sc", "Sc", "Sc", "In", "Zn", "Zn", "Zn", "Zn", "O", "O", "O", "O", "Zn", "Zn", "Zn", "Zn", "O", "O", "O", "O", "Zn", "Zn", "Zn", "Zn", "O", "O", "O", "O", "Zn", "Zn", "Zn", "Zn", "O", "O", "O", "O", "Zn", "Zn", "Zn", "Zn", "O", "O", "O", "O", "Zn", "Zn", "Zn", "Zn", "O", "O", "O", "O", "Zn", "Zn", "Zn", "Zn", "Zn", "Zn", "Zn", "O", "O", "Zn", "O", "O", "Zn", "Zn", "O", "Zn", "Zn", "O", "O", "Sc", "O", "Sc", "O", "Sc", "O", "O", "Sc", "O", "Sc", "Sc", "O", "In", "In", "Sc", "Sc", "Sc", "In", "Sc", "Sc", "Sc", "In", "Sc", "Sc", "Sc"], "cartesian_positions_angstrom": [[0.972, 0.108, -16.951], [4.243, 1.996, -15.774], [2.804, 4.548, -15.34], [-0.473, 5.079, -15.219], [0.667, 1.916, -15.199], [1.051, 3.829, -14.64], [1.001, 0.041, -14.41], [3.246, -0.002, -13.139], [0.024, 1.938, -13.093], [4.644, 1.343, -12.506], [0.524, 3.779, -12.472], [1.422, 0.575, -12.382], [3.254, 3.738, -11.623], [-1.301, 4.816, -10.039], [1.464, 5.235, -10.146], [2.897, 1.561, -10.08], [0.136, 1.372, -10.01], [-1.568, 4.616, -8.091], [1.626, 4.745, -8.174], [3.186, 1.864, -8.125], [0.012, 1.827, -8.093], [1.592, 2.872, -7.568], [-3.194, 5.551, -7.481], [4.842, 2.735, -7.552], [0.012, 5.618, -7.448], [0.012, -0.013, -5.515], [4.852, 2.785, -5.549], [-0.002, 5.613, -5.492], [1.608, 2.822, -5.562], [1.624, 4.674, -4.901], [3.218, 1.888, -4.914], [-1.614, 4.644, -4.907], [0.002, 1.87, -4.923], [1.619, 4.675, -2.929], [3.239, 1.87, -2.929], [-1.619, 4.675, -2.929], [0.0, 1.87, -2.929], [0.0, 0.0, -2.296], [4.858, 2.805, -2.296], [0.0, 5.61, -2.296], [1.619, 2.805, -2.296], [0.0, 0.0, -0.316], [4.858, 2.805, -0.316], [0.0, 5.61, -0.316], [1.619, 2.805, -0.316], [1.619, 4.675, 0.316], [3.239, 1.87, 0.316], [-1.619, 4.675, 0.316], [0.0, 1.87, 0.316], [1.619, 4.675, 2.296], [3.239, 1.87, 2.296], [-1.619, 4.675, 2.296], [0.0, 1.87, 2.296], [0.0, 0.0, 2.929], [4.858, 2.805, 2.929], [0.0, 5.61, 2.929], [1.619, 2.805, 2.929], [-0.032, -0.001, 4.908], [4.834, 2.8, 4.914], [-0.003, 5.618, 4.951], [1.578, 2.804, 4.923], [1.608, 4.657, 5.594], [3.195, 1.889, 5.56], [-1.639, 4.682, 5.264], [-0.01, 1.875, 5.766], [1.667, 2.861, 8.236], [0.044, 0.324, 7.889], [-1.442, 2.847, 7.865], [3.283, 1.938, 7.561], [1.679, 4.732, 7.601], [0.1, 5.687, 8.288], [-1.682, 4.739, 8.375], [-0.005, 2.051, 8.947], [3.104, 2.181, 10.525], [1.645, 4.816, 11.264], [3.438, 0.202, 10.266], [0.602, 2.207, 10.805], [-1.503, 4.801, 10.533], [4.762, 2.941, 11.281], [0.314, 0.31, 11.336], [4.788, 2.784, 13.261], [-1.194, 4.762, 13.46], [0.189, 0.139, 13.354], [0.394, 2.362, 13.538], [0.719, 4.468, 13.843], [4.634, 0.834, 14.172], [2.958, 3.604, 14.251], [1.848, 1.999, 15.202], [0.54, 0.482, 15.49], [5.168, 1.115, 16.225], [3.772, 4.177, 16.188], [3.391, 2.144, 16.567], [0.28, 3.978, 16.829], [-0.019, 2.026, 19.143], [1.794, 4.919, 19.162], [3.18, 2.15, 18.64], [-1.507, 4.874, 19.142], [3.24, 0.165, 21.719], [1.584, 2.945, 21.622], [0.003, 0.203, 21.762], [-1.69, 2.97, 21.564], [-0.03, 2.058, 24.222], [1.62, 4.727, 24.3], [3.322, 2.068, 24.274], [-1.706, 4.866, 24.328]]}}], "notes_on_the_results": {"notes": ["in cell 1 one or more of the contact's atoms have at least four O neighbours, as in their oxide, which the mixed layer's thickness can miss; the barrier is that of this reacted interface", "in cell 1 the two interfaces together hold much more O than the semiconductor's formula gives, as the search could add and remove atoms; a real contact with less O to draw on could have another barrier", "the relaxation of cell 1 stopped before it had settled, so those values aren't a fully relaxed interface's", "at electron barriers under 0.37 eV the Fermi level is inside r²SCAN's own conduction band, whose electrons may hold the barrier up", "in its cell the two crystals have mixed, so the interface isn't abrupt: the barrier there is that of the mixed layer found, and not of the contact's own crystal and face, and the interface energy includes the heat of that reaction, as far as this thin cell and short search let it go", "the search could add or remove atoms at the chemical potentials given, as if from a reservoir, and the interface energy includes what that gained; had the two crystals been their only source, with pure elements left over, the same cells would give −5.25 J/m², or less if those elements reacted in turn"]}, "run_times": ["structure search with the learned potential PET-MAD (105 atoms): 405 s on 16 vCPUs (AMD EPYC).", "r²SCAN relaxation in our DFT code (105 atoms): 495 s on 16 vCPUs (Intel Xeon).", "r²SCAN single point in our DFT code (105 atoms): 458 s on 16 vCPUs (Intel Xeon)."]}